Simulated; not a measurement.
{"series": "Monolayers with As on the site of a cation beside O on the site of an anion", "what_changes": "the host", "about": "These values are gathered from the members' own records, and the series may have further members that aren't given here. A pair of members is compared in the methods that have both. The methods disagree on it if two put it in opposite orders, each by more than any stated margin, and it's otherwise too close to tell if one is within that margin. Signs are counted likewise. A percentage is null where the mean size is within the margin. Agreement between methods doesn't show that they're right.", "quantities": [{"quantity": "the neutral defect's formation energy, with every element from its own phase, in eV", "methods_and_checks": ["Plane-wave DFT, of single defects or pairs in free-standing monolayers, in cells of 72 to 252 sites at Γ, with no spin–orbit coupling. Each charge's lowest shape and spin was searched for, and charged cells are corrected to a lone defect. HSE06, r²SCAN+rVV10 and rev-vdW-DF2 are relaxed on their own lattices. The screened hybrid, whose exact exchange follows the sheet's screening, is a single point on HSE06's structure. X_Y is X on a site of Y, v a vacancy, ad an adatom and i an interstitial. The levels missed their lab check, by about 15% of the gap against 12 that were measured on substrates, and ordered those no better than chance. HSE06's type of doping was right in 24 of 26 cases. No formation energy was checked against a measurement."], "members": [{"member": "As_B–O_N in h-BN", "note": "The defect bends or strains the whole cell, so its energies depend on the cell's size, and a substrate would change them.", "HSE06": 2.89, "r²SCAN+rVV10": 2.84, "rev-vdW-DF2": 2.78}, {"member": "As_In–O_Se in InSe", "HSE06": 1.36, "r²SCAN+rVV10": 1.05, "rev-vdW-DF2": 0.47}, {"member": "As_Sn–O_S in SnS₂", "HSE06": 0.99, "r²SCAN+rVV10": 0.77, "rev-vdW-DF2": 0.41}], "agreement": {"margin": 0.1, "all methods": {"on_each_member's_sign": {"agree": 3, "disagree": 0}, "on_each_pair's_order": {"agree": 2, "disagree": 0, "too_close_to_tell": 1}}, "r²SCAN+rVV10 against HSE06": {"on_each_member's_sign": {"agree": 3, "disagree": 0}, "on_each_pair's_order": {"agree": 3, "disagree": 0}, "mean_difference": -0.193, "mean_absolute_difference_as_percent_of_the_mean_size": 11.1, "mean_absolute_difference_in_changes_between_members_as_percent_of_their_mean_size": 13.7}, "rev-vdW-DF2 against HSE06": {"on_each_member's_sign": {"agree": 3, "disagree": 0}, "on_each_pair's_order": {"agree": 2, "disagree": 0, "too_close_to_tell": 1}, "mean_difference": -0.527, "mean_absolute_difference_as_percent_of_the_mean_size": 30.2, "mean_absolute_difference_in_changes_between_members_as_percent_of_their_mean_size": 41.1}}}, {"quantity": "the (+1/0) level, in eV above the middle of each method's own gap", "methods_and_checks": ["Plane-wave DFT, of single defects or pairs in free-standing monolayers, in cells of 72 to 252 sites at Γ, with no spin–orbit coupling. Each charge's lowest shape and spin was searched for, and charged cells are corrected to a lone defect. HSE06, r²SCAN+rVV10 and rev-vdW-DF2 are relaxed on their own lattices. The screened hybrid, whose exact exchange follows the sheet's screening, is a single point on HSE06's structure. X_Y is X on a site of Y, v a vacancy, ad an adatom and i an interstitial. The levels missed their lab check, by about 15% of the gap against 12 that were measured on substrates, and ordered those no better than chance. HSE06's type of doping was right in 24 of 26 cases. No formation energy was checked against a measurement."], "members": [{"member": "As_B–O_N in h-BN", "note": "HSE06's gap is 5.67 eV.", "HSE06": -1.11, "screened hybrid": -0.97, "r²SCAN+rVV10": -1.44, "rev-vdW-DF2": -1.19}, {"member": "As_In–O_Se in InSe", "note": "HSE06's gap is 2.27 eV.", "HSE06": -0.63, "screened hybrid": -0.66, "r²SCAN+rVV10": -0.73, "rev-vdW-DF2": -0.63}, {"member": "As_Sn–O_S in SnS₂", "note": "HSE06's gap is 2.52 eV.", "HSE06": -0.21, "screened hybrid": -0.28, "r²SCAN+rVV10": -0.35, "rev-vdW-DF2": -0.4}], "agreement": {"margin": 0.1, "all methods": {"on_each_member's_sign": {"agree": 3, "disagree": 0}, "on_each_pair's_order": {"agree": 3, "disagree": 0}}, "screened hybrid against HSE06": {"on_each_member's_sign": {"agree": 3, "disagree": 0}, "on_each_pair's_order": {"agree": 3, "disagree": 0}, "mean_difference": 0.0133, "mean_absolute_difference_as_percent_of_the_mean_size": 12.3, "mean_absolute_difference_in_changes_between_members_as_percent_of_their_mean_size": 23.3}, "r²SCAN+rVV10 against HSE06": {"on_each_member's_sign": {"agree": 3, "disagree": 0}, "on_each_pair's_order": {"agree": 3, "disagree": 0}, "mean_difference": -0.19, "mean_absolute_difference_as_percent_of_the_mean_size": 29.2, "mean_absolute_difference_in_changes_between_members_as_percent_of_their_mean_size": 25.6}, "rev-vdW-DF2 against HSE06": {"on_each_member's_sign": {"agree": 3, "disagree": 0}, "on_each_pair's_order": {"agree": 3, "disagree": 0}, "mean_difference": -0.09, "mean_absolute_difference_as_percent_of_the_mean_size": 13.8, "mean_absolute_difference_in_changes_between_members_as_percent_of_their_mean_size": 21.1}}}, {"quantity": "the (0/-1) level, in eV above the middle of each method's own gap", "methods_and_checks": ["Plane-wave DFT, of single defects or pairs in free-standing monolayers, in cells of 72 to 252 sites at Γ, with no spin–orbit coupling. Each charge's lowest shape and spin was searched for, and charged cells are corrected to a lone defect. HSE06, r²SCAN+rVV10 and rev-vdW-DF2 are relaxed on their own lattices. The screened hybrid, whose exact exchange follows the sheet's screening, is a single point on HSE06's structure. X_Y is X on a site of Y, v a vacancy, ad an adatom and i an interstitial. The levels missed their lab check, by about 15% of the gap against 12 that were measured on substrates, and ordered those no better than chance. HSE06's type of doping was right in 24 of 26 cases. No formation energy was checked against a measurement."], "members": [{"member": "As_B–O_N in h-BN", "note": "HSE06's gap is 5.67 eV.", "HSE06": 1.95, "screened hybrid": 2.22, "r²SCAN+rVV10": 1.63, "rev-vdW-DF2": 1.64}, {"member": "As_In–O_Se in InSe", "note": "HSE06's gap is 2.27 eV.", "HSE06": 0.88, "screened hybrid": 0.79, "r²SCAN+rVV10": 0.82, "rev-vdW-DF2": 1.07}, {"member": "As_Sn–O_S in SnS₂", "note": "HSE06's gap is 2.52 eV.", "HSE06": 0.19, "screened hybrid": 0.2, "r²SCAN+rVV10": 0.2, "rev-vdW-DF2": 0.16}], "agreement": {"margin": 0.1, "all methods": {"on_each_member's_sign": {"agree": 3, "disagree": 0}, "on_each_pair's_order": {"agree": 3, "disagree": 0}}, "screened hybrid against HSE06": {"on_each_member's_sign": {"agree": 3, "disagree": 0}, "on_each_pair's_order": {"agree": 3, "disagree": 0}, "mean_difference": 0.0633, "mean_absolute_difference_as_percent_of_the_mean_size": 12.3, "mean_absolute_difference_in_changes_between_members_as_percent_of_their_mean_size": 20.5}, "r²SCAN+rVV10 against HSE06": {"on_each_member's_sign": {"agree": 3, "disagree": 0}, "on_each_pair's_order": {"agree": 3, "disagree": 0}, "mean_difference": -0.123, "mean_absolute_difference_as_percent_of_the_mean_size": 12.9, "mean_absolute_difference_in_changes_between_members_as_percent_of_their_mean_size": 18.8}, "rev-vdW-DF2 against HSE06": {"on_each_member's_sign": {"agree": 3, "disagree": 0}, "on_each_pair's_order": {"agree": 3, "disagree": 0}, "mean_difference": -0.05, "mean_absolute_difference_as_percent_of_the_mean_size": 17.5, "mean_absolute_difference_in_changes_between_members_as_percent_of_their_mean_size": 28.4}}}]}